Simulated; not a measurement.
{"formula": "Na4PdGeO6", "space_group": "C2", "property": "effective masses", "method": {"name": "r²SCAN without spin–orbit coupling or phonons, as the bare bands' conductivity masses, averaged over each edge's carriers at 300 K", "program": "The DFT code and BoltzTraP2 26.3.1"}, "notes": ["A carrier's mass is the harmonic mean over directions.", "The distance to the next band is the least at one k-point, among the states within 0.1 eV of the edge.", "Coordinates of k are in the reciprocal axes of the conventional cell.", "The remaining notes are on the crystal's structure and ground state.", "In our tests on compounds of Rh, Ir, Pd, Pt or Au with oxygen or a halogen, the gap in r²SCAN was typically 30 to 50% narrower than HSE06's, which may itself be too wide."], "caution": "Some of these results are doubtful; see the notes after them.", "structure": {"cell": {"a": 5.287, "b": 9.158, "c": 5.61, "beta": 108.71}, "sites": [["Na", "2a", 0, 0, 0], ["Na", "2a", 0, 0.3156, 0], ["Na", "2a", 0, 0.6642, 0], ["Na", "2b", 0, 0.1587, 0.5], ["Pd", "2b", 0, 0.826, 0.5], ["Ge", "2b", 0, 0.4917, 0.5], ["O", "4c", 0.1987, 0.6514, 0.704], ["O", "4c", 0.2335, 0.477, 0.2966], ["O", "4c", 0.2436, 0.3482, 0.7041]], "relaxed_in": "r²SCAN", "starting_structure": "a calculated one from the Open Quantum Materials Database"}, "values": {"electron_mass_mₑ": 4.1, "electron_masses_by_direction_mₑ": {"along b": 3.4, "at 5° from c": 3.9, "at 5° from the normal to the bc plane": 5.3}, "electron_density_of_states_mass_mₑ": 6.1, "effective_density_of_conduction_states_at_300_K_per_cm3": 3.8e+20, "conduction_bottom_at": "near k = (0.73, 0, −0.33)", "distance_to_the_next_conduction_band_eV": 0.29, "hole_mass_mₑ": 6.5, "hole_masses_by_direction_mₑ": {"at 7° from a": 5.2, "along b": 5.5, "at 7° from the normal to the ab plane": 12}, "hole_density_of_states_mass_mₑ": 9.4, "effective_density_of_valence_states_at_300_K_per_cm3": 7.3e+20, "valence_top_at": "near k = (0.3, 1, −0.07)", "distance_to_the_next_valence_band_eV": 0.19}, "ground_state": {"method": "r²SCAN", "program": "dft", "energy_above_hull_meV_per_atom": 19, "magnetic_order": "none"}, "notes_on_the_results": {"on_the_method": {"known_error": "We have no test on bands as narrow as its electrons' and holes', whose masses depend strongly on the functional, and whose real carriers often hop as small polarons."}}, "run_times": {"this_property": ["r²SCAN single point with band energies, 4 runs (12 atoms, 80 k-points): from 11 s (bands at 129 k-points) to 27 s (bands at 301 k-points) on 16 vCPUs (Intel Xeon), summing to 74 s.", "r²SCAN single point with band energies (12 atoms, 80 k-points, bands at 2 k-points): 24 s on 4 vCPUs (Intel Xeon).", "BoltzTraP2, band interpolation and Boltzmann transport (12 atoms, 4 bands, 390 irreducible k-points): 7 s on 4 vCPUs (AMD EPYC).", "Together these used 22 vCPU-minutes."]}}